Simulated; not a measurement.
{"formula": "Rb2NaAlH6", "space_group": "Fm-3m", "property": "effective masses", "method": {"name": "r²SCAN without spin–orbit coupling or phonons, as the bare bands' conductivity masses, averaged over each edge's carriers at 300 K", "program": "The DFT code and BoltzTraP2 26.3.1", "known_error": "In our tests against HSE06 with spin–orbit coupling, r²SCAN's mean masses were 8% off for the electrons of 12 semiconductors and 13% off for the holes of nine, which were mostly too light."}, "notes": ["The distance to the next band is the least at one k-point, among the states within 0.1 eV of the edge.", "The remaining notes are on the crystal's structure and ground state.", "The gap in r²SCAN is typically 20 to 30% too narrow, by our tests."], "structure": {"cell": {"a": 8.274}, "sites": [["Rb", "8c", 0.25, 0.25, 0.25], ["Na", "4a", 0, 0, 0], ["Al", "4b", 0.5, 0.5, 0.5], ["H", "24e", 0.2851, 0, 0]], "relaxed_in": "r²SCAN", "starting_structure": "a calculated one from the Alexandria database"}, "values": {"electron_mass_mₑ": 0.4, "electron_density_of_states_mass_mₑ": 0.4, "effective_density_of_conduction_states_at_300_K_per_cm3": 6.3e+18, "conduction_bottom_at": "Γ", "distance_to_the_next_conduction_band_eV": 3.62, "hole_mass_mₑ": 1.2, "hole_density_of_states_mass_mₑ": 2.5, "effective_density_of_valence_states_at_300_K_per_cm3": 9.7e+19, "valence_top_at": "X", "distance_to_the_next_valence_band_eV": 1.02}, "ground_state": {"method": "r²SCAN", "program": "dft", "energy_above_hull_meV_per_atom": 0, "magnetic_order": "none"}, "run_times": {"this_property": ["r²SCAN single point with band energies, 4 runs (10 atoms, 4×4×4 k-mesh): from 3 s (bands at 20 k-points) to 5 s (bands at 10 k-points) on 4 vCPUs, summing to 17 s.", "r²SCAN single point with band energies, 2 runs (10 atoms, 4×4×4 k-mesh, bands at 320 k-points): 4 s each on 16 vCPUs (AMD EPYC).", "BoltzTraP2, band interpolation and Boltzmann transport (10 atoms, 3 bands, 181 irreducible k-points): 9 s on 4 vCPUs (AMD EPYC).", "Together these used 3.9 vCPU-minutes."]}}